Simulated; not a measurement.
{"material": "amorphous SiO₂/largely crystalline HfO₂ with an oxide layer of 50% W and 50% Yb, at 10.9×10¹⁴ cations/cm²", "family": "thinner and thicker dipole layers between amorphous silica and largely crystalline hafnia", "design": {"dopant": "Yb", "codopant": "W", "share": 50, "cations": 12}, "added_cations_1e14_per_cm2": {"W": 5.44, "Yb": 5.44}, "method": "Learned potentials made this structure. NEP89 quenched the two films, and PET-MAD relaxed them, and then, with every mass set to 25 u, melted the middle of the stack at 5000 K, held it at 3200 K for 4.5 ps, cooled it to 1400 K in 9 ps and then to 100 K, and relaxed it. r²SCAN in VASP at 420 eV (PAW, Γ point, dipole correction) then relaxed it for up to 12 steps, towards 0.12 eV/Å. Atoms tagged 0 stayed where the potentials put them, and those tagged 2 moved as one body. A threshold shift is the vacuum step of a blank, which is the same stack with a layer of HfO₂, less this stack's. The learned potential is poor for open 4f shells, so it melted Lu in place of Yb, and only the DFT relaxation tells the two apart. There Yb is trivalent, with its 4f electrons held in the core, so their levels are left out of the gap. Our DFT code has no PAW file of Eu, Gd or Yb with 4f in the core, so VASP calculated these cells. The undoped ones are our DFT code's. The blank's layer has as many cations as this one. What HSE06 adds to the blank is taken from a blank with eight. No cell was tested for whether bonds still join the silica to the hafnia.", "check_against_measurements": "At this dose the method failed its check. With La, Al and Y, mean shifts from the blank were 0.37 V off, where predicting no shift gives 0.29, though the three came out in the measured order. From the stack with no layer, which wasn't the check's zero, they were 0.20 V off. The measured values were interpolated or scaled from other doses, and the other elements and quantities are unchecked at this one. No measured shift was compared for W. No measured shift was compared for Yb.", "limits": "There is no silicon channel, gate metal or fixed charge, and the layer was put at the interface by hand. The potentials have no explicit long-range electrostatics. PET-MAD's energies favour large dipoles more than r²SCAN's do, so it probably exaggerates differences between layers. The slab's free faces can set its gap. The melt's height is fixed by an assumed volume for each oxide, which the added thickness mostly repeats.", "note": "This is one small glass. Its step scatters from glass to glass by 0.6 to 1.2 V, depending on the layer, so only the mean of many is a prediction. A state's shares are of its weight inside VASP's PAW spheres, and another division would give other shares.", "zero_of_the_shifts": "The blank only adds HfO₂ to HfO₂, which should shift nothing, yet its vacuum step lies 0.41 ± 0.05 V from that of the stack with no layer, for an unknown cause. So the zero of these shifts is unsure by about that much, and those from the blank were mostly more negative than the measured ones. This layer's mean shift is negative from the blank and positive from the stack with no layer, so the calculation doesn't show which way it moves a threshold.", "threshold_shift_of_all_cells_V": {"mean": -0.281, "standard_error": 0.092, "cells": 128, "mean_from_the_stack_with_no_layer": 0.129}, "r2SCAN": {"vacuum_step_hafnia_less_silica_eV": -2.034, "slab_gap_eV": 3.564, "highest_filled_state_shares": {"O": 0.86, "Si": 0.0, "Hf": 0.03, "Yb": 0.11, "W": 0.01}, "lowest_empty_state_shares": {"O": 0.2, "Si": 0.0, "Hf": 0.08, "Yb": 0.01, "W": 0.7}, "threshold_shift_V": 0.777, "largest_force_left_eV_per_angstrom": 0.558, "dopants": {"W": {"effective_coordination_number": 4.35, "oxygen_bond_angstrom": 1.826, "share_of_its_oxygens_on_Si": 0.11, "share_of_its_oxygens_on_Hf": 0.26}, "Yb": {"effective_coordination_number": 5.18, "oxygen_bond_angstrom": 2.185, "share_of_its_oxygens_on_Si": 0.07, "share_of_its_oxygens_on_Hf": 0.37}}, "Si_O_Si_bridges": 46, "oxygens_on_one_Si": 4, "O_O_bonds": 0}, "HSE06_on_that_structure": {"slab_gap_eV": 4.556}, "structure_from_the_learned_potentials": {"cell_angstrom": [10.5, 10.5, 32.0], "elements": "O Si Si O O Si Si O O Si O O Si O O O O O Si O O O O O O O O O Si O O Si O O O Si Si O O O Si O O O Si O O Si O O Si Si Si O Si O O O O Si O O Si Si Si O Si Si O O O O Hf Hf O Hf Hf O O O Hf Hf O O O O O O O O O O Hf O O O Hf Hf Hf O O O O O O Hf O Hf O O O O O O O O O Hf Hf Hf O O O Hf O O O Hf O O Hf Hf Hf O O Hf O O Hf O O Hf O Hf O O Yb O O O O O O O O O O O W O Yb O W W W W O Yb O W O O O O O O O Yb O O Yb Yb O", "tags": "100010111110100100110000101010101110111100001000010111000110101000100110121112112212122212122221121221112221121211222221211111121211212222111122111111111111111111111111111111111111111", "positions_angstrom": [[10.383, 10.485, 10.312], [2.773, 7.508, 6.279], [5.548, 6.995, 7.083], [3.584, 1.217, 8.024], [2.684, 1.895, 10.362], [3.217, 6.475, 8.79], [10.426, 4.894, 10.736], [2.652, 3.255, 12.616], [4.174, 10.256, 10.229], [4.604, 9.824, 11.745], [8.267, 2.536, 9.379], [2.497, 7.604, 7.879], [2.26, 0.199, 13.788], [8.548, 8.969, 6.121], [0.393, 4.509, 6.858], [10.308, 8.674, 12.283], [6.854, 7.806, 7.595], [10.115, 5.268, 9.221], [3.925, 1.203, 9.589], [4.74, 8.234, 11.699], [9.142, 8.653, 8.692], [6.147, 5.694, 6.322], [2.276, 0.732, 5.892], [8.913, 0.657, 7.658], [1.26, 4.028, 10.657], [10.33, 0.14, 5.514], [0.929, 0.482, 12.831], [8.212, 4.478, 7.565], [10.25, 10.258, 11.958], [4.796, 1.503, 5.742], [9.186, 4.068, 11.357], [2.027, 4.667, 6.812], [3.119, 6.607, 10.37], [8.739, 0.157, 12.366], [5.258, 2.076, 9.932], [0.05, 9.358, 9.112], [5.356, 3.693, 9.754], [3.482, 10.263, 12.807], [6.032, 10.46, 12.183], [2.194, 7.721, 12.34], [6.69, 4.342, 7.022], [7.545, 0.778, 5.398], [4.416, 7.71, 6.127], [2.776, 3.269, 6.402], [7.39, 0.589, 11.588], [5.593, 3.934, 8.165], [2.401, 5.958, 5.844], [9.656, 5.201, 7.673], [9.346, 6.672, 7.062], [7.375, 2.192, 11.814], [8.824, 0.057, 6.126], [2.658, 3.37, 11.013], [0.804, 7.672, 11.506], [0.87, 8.194, 9.956], [1.202, 10.078, 6.219], [2.55, 5.073, 8.3], [4.798, 6.534, 8.444], [0.145, 6.206, 11.618], [3.97, 4.17, 10.442], [6.364, 1.635, 6.155], [6.651, 4.301, 10.51], [6.475, 1.238, 7.737], [7.904, 3.298, 10.781], [3.366, 1.736, 6.509], [7.773, 1.135, 8.721], [0.888, 9.844, 7.81], [3.622, 7.071, 11.855], [8.456, 7.984, 7.387], [6.737, 3.186, 5.91], [8.86, 6.31, 17.557], [7.468, 0.183, 9.997], [1.851, 8.677, 5.626], [4.378, 3.425, 22.406], [4.564, 2.178, 26.176], [8.441, 4.438, 20.765], [8.21, 3.231, 22.42], [1.026, 8.88, 22.514], [2.813, 1.029, 26.6], [1.567, 2.389, 20.583], [10.006, 2.136, 22.395], [2.811, 10.095, 25.073], [6.316, 10.094, 25.071], [2.746, 2.147, 22.815], [4.563, 3.431, 24.594], [2.861, 4.702, 22.927], [6.316, 8.721, 26.541], [9.814, 8.72, 26.552], [8.074, 8.683, 24.59], [2.816, 0.587, 19.069], [2.811, 6.282, 26.602], [6.611, 6.981, 19.357], [4.564, 0.706, 24.785], [9.811, 4.84, 25.077], [8.063, 5.958, 24.782], [6.314, 1.029, 26.599], [2.435, 7.568, 21.984], [8.121, 8.58, 22.457], [4.563, 7.428, 26.173], [2.861, 6.07, 20.697], [1.055, 8.682, 24.59], [8.066, 3.433, 24.592], [9.677, 9.971, 22.955], [6.011, 5.257, 15.96], [4.541, 1.972, 21.0], [1.062, 0.709, 24.784], [2.81, 4.842, 25.08], [4.562, 5.956, 24.786], [1.153, 3.402, 22.41], [6.317, 4.169, 22.694], [6.315, 3.47, 26.547], [0.583, 6.434, 16.428], [8.066, 0.709, 24.781], [4.554, 7.689, 15.916], [10.052, 7.515, 22.544], [1.062, 3.431, 24.597], [2.809, 8.721, 26.541], [6.313, 6.28, 26.6], [8.066, 2.176, 26.175], [6.313, 4.842, 25.076], [6.317, 5.63, 20.626], [4.564, 8.681, 24.59], [7.495, 8.587, 16.961], [4.239, 4.597, 20.654], [2.843, 0.831, 21.23], [8.492, 9.419, 20.653], [9.772, 1.53, 19.242], [9.794, 4.579, 22.997], [8.065, 7.428, 26.172], [0.987, 10.234, 21.041], [9.809, 3.468, 26.551], [1.235, 2.199, 18.546], [9.551, 0.657, 20.996], [1.06, 7.429, 26.174], [6.356, 4.061, 19.318], [9.81, 6.277, 26.602], [9.814, 10.09, 25.075], [9.813, 1.025, 26.602], [1.061, 5.957, 24.786], [4.455, 8.567, 22.385], [6.98, 7.857, 14.571], [1.809, 5.931, 18.852], [9.729, 5.926, 21.418], [2.813, 3.471, 26.552], [1.062, 2.175, 26.179], [4.233, 6.032, 12.888], [7.771, 6.729, 21.789], [4.606, 2.879, 18.965], [10.248, 9.001, 17.946], [5.661, 10.275, 15.199], [6.282, 9.405, 22.837], [9.978, 9.094, 15.381], [2.063, 5.289, 14.403], [3.548, 7.585, 19.395], [2.854, 9.935, 22.952], [10.434, 4.0, 18.26], [2.73, 3.251, 18.081], [8.526, 5.268, 14.698], [4.884, 6.809, 21.67], [7.356, 4.194, 15.519], [5.063, 9.439, 17.892], [8.315, 8.049, 18.871], [8.112, 3.418, 16.915], [6.047, 8.676, 15.828], [2.195, 3.511, 14.417], [0.19, 5.808, 18.041], [3.592, 9.278, 18.794], [1.945, 9.684, 15.004], [8.208, 3.078, 19.019], [10.028, 6.785, 19.632], [0.724, 9.637, 16.572], [0.682, 3.064, 15.1], [2.873, 1.515, 14.552], [6.577, 2.916, 14.55], [5.496, 1.924, 17.406], [2.33, 8.999, 17.488], [7.819, 1.829, 21.079], [1.075, 5.069, 21.173], [4.096, 5.856, 14.926], [0.754, 0.879, 16.949], [3.766, 3.717, 15.41], [4.947, 1.799, 15.493], [8.945, 7.228, 15.609], [4.103, 9.686, 20.703]]}, "structure_after_r2SCAN": {"cell_angstrom": [10.5, 10.5, 32.0], "elements": "O Si Si O O Si Si O O Si O O Si O O O O O Si O O O O O O O O O Si O O Si O O O Si Si O O O Si O O O Si O O Si O O Si Si Si O Si O O O O Si O O Si Si Si O Si Si O O O O Hf Hf O Hf Hf O O O Hf Hf O O O O O O O O O O Hf O O O Hf Hf Hf O O O O O O Hf O Hf O O O O O O O O O Hf Hf Hf O O O Hf O O O Hf O O Hf Hf Hf O O Hf O O Hf O O Hf O Hf O O Yb O O O O O O O O O O O W O Yb O W W W W O Yb O W O O O O O O O Yb O O Yb Yb O", "tags": "100010111110100100110000101010101110111100001000010111000110101000100110121112112212122212122221121221112221121211222221211111121211212222111122111111111111111111111111111111111111111", "positions_angstrom": [[10.375, 10.49, 10.294], [2.773, 7.508, 6.279], [5.548, 6.995, 7.083], [3.584, 1.217, 8.024], [2.678, 1.814, 10.388], [3.217, 6.475, 8.79], [10.412, 4.86, 10.728], [2.603, 3.216, 12.605], [4.173, 10.195, 10.205], [4.597, 9.774, 11.724], [8.246, 2.536, 9.393], [2.497, 7.604, 7.879], [2.222, 0.176, 13.72], [8.548, 8.969, 6.121], [0.393, 4.509, 6.858], [10.291, 8.654, 12.232], [6.854, 7.806, 7.595], [10.115, 5.268, 9.221], [3.923, 1.156, 9.586], [4.738, 8.18, 11.72], [9.142, 8.653, 8.692], [6.147, 5.694, 6.322], [2.276, 0.732, 5.892], [8.913, 0.657, 7.658], [1.202, 3.925, 10.624], [10.33, 0.14, 5.514], [0.915, 0.499, 12.764], [8.212, 4.478, 7.565], [10.226, 10.244, 11.93], [4.796, 1.503, 5.742], [9.148, 4.077, 11.356], [2.027, 4.667, 6.812], [3.099, 6.581, 10.368], [8.721, 0.13, 12.358], [5.247, 2.043, 9.929], [0.05, 9.358, 9.112], [5.327, 3.662, 9.747], [3.463, 10.218, 12.785], [6.022, 10.415, 12.152], [2.186, 7.735, 12.328], [6.69, 4.342, 7.022], [7.545, 0.778, 5.398], [4.416, 7.71, 6.127], [2.776, 3.269, 6.402], [7.375, 0.567, 11.579], [5.593, 3.934, 8.165], [2.401, 5.958, 5.844], [9.656, 5.201, 7.673], [9.346, 6.672, 7.062], [7.35, 2.168, 11.828], [8.824, 0.057, 6.126], [2.616, 3.307, 10.992], [0.804, 7.653, 11.478], [0.876, 8.183, 9.934], [1.202, 10.078, 6.219], [2.55, 5.073, 8.3], [4.798, 6.534, 8.444], [0.198, 6.168, 11.602], [3.918, 4.115, 10.413], [6.364, 1.635, 6.155], [6.604, 4.273, 10.536], [6.475, 1.238, 7.737], [7.87, 3.286, 10.8], [3.366, 1.736, 6.509], [7.773, 1.135, 8.721], [0.888, 9.844, 7.81], [3.593, 7.043, 11.846], [8.456, 7.984, 7.387], [6.737, 3.186, 5.91], [8.396, 6.326, 17.207], [7.47, 0.176, 9.988], [1.851, 8.677, 5.626], [3.772, 3.455, 22.192], [3.966, 2.144, 25.921], [7.798, 4.402, 20.534], [7.61, 3.23, 22.162], [0.435, 8.884, 22.265], [2.215, 0.996, 26.345], [1.02, 2.409, 20.31], [9.424, 2.159, 22.115], [2.213, 10.062, 24.818], [5.718, 10.06, 24.816], [2.137, 2.157, 22.564], [3.966, 3.397, 24.34], [2.253, 4.699, 22.724], [5.718, 8.687, 26.286], [9.216, 8.686, 26.298], [7.477, 8.649, 24.335], [2.39, 0.59, 18.892], [2.214, 6.248, 26.347], [6.131, 6.997, 19.13], [3.966, 0.672, 24.53], [9.213, 4.806, 24.822], [7.465, 5.925, 24.527], [5.717, 0.995, 26.344], [1.865, 7.61, 21.718], [7.559, 8.586, 22.195], [3.965, 7.395, 25.918], [2.291, 6.124, 20.456], [0.458, 8.649, 24.335], [7.468, 3.399, 24.338], [9.094, 9.966, 22.716], [5.791, 5.489, 15.881], [3.985, 1.99, 20.84], [0.465, 0.676, 24.529], [2.212, 4.808, 24.825], [3.964, 5.922, 24.532], [0.563, 3.412, 22.139], [5.717, 4.174, 22.485], [5.717, 3.437, 26.292], [0.179, 6.443, 16.095], [7.468, 0.676, 24.526], [4.232, 7.861, 15.589], [9.485, 7.521, 22.207], [0.465, 3.397, 24.342], [2.212, 8.688, 26.286], [5.716, 6.247, 26.345], [7.468, 2.142, 25.92], [5.716, 4.809, 24.822], [5.749, 5.694, 20.439], [3.967, 8.647, 24.335], [7.139, 8.697, 16.743], [3.584, 4.585, 20.443], [2.28, 0.829, 21.009], [7.952, 9.418, 20.391], [9.168, 1.613, 19.036], [9.202, 4.572, 22.751], [7.467, 7.395, 25.918], [0.414, 10.267, 20.82], [9.211, 3.434, 26.296], [0.627, 2.293, 18.298], [8.981, 0.688, 20.753], [0.462, 7.396, 25.919], [5.693, 4.15, 19.132], [9.212, 6.243, 26.347], [9.216, 10.057, 24.82], [9.216, 0.992, 26.347], [0.463, 5.923, 24.531], [3.884, 8.569, 22.169], [6.734, 8.04, 14.281], [1.289, 6.129, 18.663], [9.122, 5.885, 21.14], [2.216, 3.437, 26.297], [0.465, 2.142, 25.924], [4.125, 5.947, 12.864], [7.198, 6.728, 21.586], [3.994, 2.88, 18.856], [9.842, 8.643, 17.454], [5.448, 10.468, 15.003], [5.715, 9.381, 22.616], [9.682, 9.281, 14.974], [1.866, 5.216, 14.358], [3.186, 7.602, 19.209], [2.263, 9.931, 22.722], [10.142, 4.088, 17.906], [2.24, 3.143, 17.775], [8.265, 5.434, 14.454], [4.313, 6.806, 21.466], [7.134, 4.415, 15.409], [4.676, 9.53, 17.676], [7.83, 8.019, 18.624], [7.819, 3.582, 16.826], [5.756, 8.808, 15.548], [2.064, 3.438, 14.391], [-0.277, 5.889, 17.732], [3.206, 9.307, 18.606], [1.748, 9.656, 14.893], [7.233, 2.792, 18.722], [9.414, 6.719, 19.381], [0.378, 9.609, 16.283], [0.533, 2.924, 15.003], [2.823, 1.47, 14.544], [6.31, 3.091, 14.514], [5.416, 1.967, 17.565], [1.924, 8.996, 17.338], [7.196, 1.762, 20.906], [0.501, 5.086, 20.941], [3.856, 5.883, 14.885], [0.255, 0.792, 16.863], [3.63, 3.729, 15.425], [4.817, 1.911, 15.561], [8.657, 7.409, 15.377], [3.615, 9.728, 20.542]]}, "run_times": ["melt and quench of 2 cells with the learned potential PET-MAD, 64 runs (183 atoms): 2,363 to 5,221 s each on 4 vCPUs (AMD EPYC, Intel Xeon).", "r²SCAN relaxation in VASP, 128 runs (183 atoms): 1,918 to 6,652 s each on 16 vCPUs (AMD EPYC, Intel Xeon).", "HSE06 single point in VASP, 4 runs (183 atoms): 1,917 to 3,871 s each on 16 vCPUs (AMD EPYC)."]}